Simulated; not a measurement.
{"formula": "Na2NiFeF7", "space_group": "Imma", "property": "orbital make-up of the electronic states", "method": {"name": "r²SCAN+U (U = 2.4 eV on Ni and 2.5 eV on Fe), with Löwdin's projections of the states", "program": "our DFT code", "known_error": "In our tests on eleven compounds of Cr to Ni, VASP's U, which acts on other orbitals than our DFT code's, gave the d states 1 to 9 points more of the valence edge, in one made the lowest empty state another band's, and moved the d states' centre up by up to 0.4 eV and the anion's p down by up to 0.6 in the five where those were compared, while another choice of orbitals often changes a share by 10 to 60% of itself."}, "notes": ["Our DFT code projects the states on free atoms' orbitals, made orthogonal by Löwdin's method, and our own script averages over energy, so counts and shares are approximate.", "A shell's centre is the mean energy of the middle 80% of its filled states, over all its element's atoms, and its marks are the means around their 10% and 90% points. Its count includes its share of the bonds, so a formally empty shell has one too.", "What a shell has below the lowest energy that is counted, as in the 2s bands of N, O and F, is left out, so its count can be short.", "Energies are from the valence-band top, and states are counted down to −12 eV. A shell may have gaps between its marks, so its centre is a mean and needn't be a level. Weight in a distant band can pull a mark far out, and the centre too.", "The U lowers the filled states of the shell that it acts on and raises the empty ones, so these figures depend on its size.", "The shares of the highest filled and the lowest empty state are means over any states that are degenerate with them. Those within 0.3 eV can differ, since a flatter band nearby can outweigh that state.", "The rest of the states lies in shells that aren't named, such as most elements' outer s, or in no orbital, as between the atoms. Most metals' empty p shells aren't projected on, so their neighbours' counts and shares take in part of that weight.", "The remaining notes are on the crystal's structure and ground state.", "In our tests on five chlorides and bromides, the gap in r²SCAN with a U was up to 1.5 eV too narrow. We have tested no fluoride, whose gap may be several eV too narrow.", "r²SCAN+U can choose the wrong magnetic order, or give one to a crystal that really has none."], "structure": {"cell": {"a": 7.198, "b": 10.289, "c": 7.44}, "sites": [["Na", "4a", 0, 0, 0], ["Na", "4c", 0.25, 0.25, 0.25], ["Ni", "4d", 0.25, 0.25, 0.75], ["Fe", "4b", 0, 0, 0.5], ["F", "4e", 0, 0.25, 0.8537], ["F", "8h", 0, 0.0918, 0.2688], ["F", "16j", 0.1998, 0.1161, 0.5638]], "relaxed_in": "r²SCAN+U (U = 2.4 eV on Ni and 2.5 eV on Fe)", "starting_structure": "a calculated one from the Materials Project"}, "values": {"filled_shells": {"Ni 3d": {"electrons_per_atom": 8.1, "centre_eV": -1.75, "lower_mark_eV": -5.0, "upper_mark_eV": -0.4}, "Fe 3d": {"electrons_per_atom": 5.5, "centre_eV": -6.2, "lower_mark_eV": -7.5, "upper_mark_eV": -2.3}, "F 2p": {"electrons_per_atom": 5.7, "centre_eV": -3.39, "lower_mark_eV": -5.4, "upper_mark_eV": -1.9}}, "shares_within_0.3_eV_of_the_valence_band_top_percent": {"Ni 3d": 59, "F 2p": 38, "Fe 3d": 1, "the rest": 2}, "shares_within_0.3_eV_of_the_conduction_band_bottom_percent": {"Fe 3d": 92, "F 2p": 7, "the rest": 1}, "shares_of_the_highest_filled_state_percent": {"F 2p": 49, "Ni 3d": 46, "Fe 3d": 3, "the rest": 2}, "shares_of_the_lowest_empty_state_percent": {"Fe 3d": 92, "F 2p": 6, "the rest": 1}, "other_spins_edge_below_the_valence_band_top_eV": 0.17, "other_spins_edge_above_the_conduction_band_bottom_eV": 2.32, "top_and_bottom_have_opposite_spins": false}, "ground_state": {"method": "r²SCAN+U", "program": "our DFT code", "energy_above_hull_meV_per_atom": 2, "magnetic_order": "ferrimagnetic"}, "run_times": {"this_property": ["Our DFT code, r²SCAN+U single point with density of states (22 atoms, 5×5×5 k-mesh, 10×10×10 k-mesh for the density of states, spin-polarised): 85 s on 16 vCPUs (AMD EPYC)."]}}